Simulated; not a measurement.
{"formula": "Gd4B4O11F2", "space_group": "C2/c", "property": "lattice thermal conductivity", "of": {"temperature_K": 600}, "method": {"name": "the phonons' Boltzmann equation with three-phonon, four-phonon and isotope scattering but none by spins, and wave-like tunnelling between branches, on forces from r²SCAN", "program": "The DFT code, phono3py 4.13 and FourPhonon 1.3, with our own scripts for the force constants", "known_error": "In our test of r²SCAN near 300 K on 7 crystals with such strongly damped phonons, it was typically a factor of 1.4 from the measured value, and mostly too low. None of those was a metal or a magnet, or held hydrogen."}, "notes": ["The crystal is taken as perfectly ordered, and any mixing of its elements on one kind of site, as in a solid solution, would usually lower the conductivity, and greatly if their masses differ widely.", "The conductivity is a mean over directions, for the perfect lattice as it is at 0 K, whether or not that survives to this temperature.", "The force constants were fitted to the forces in 70 randomly displaced supercells, with Born charges found by perturbation theory with PBEsol, on the crystal as relaxed in that.", "The forces are those of the antiferromagnetic state that was calculated, at 0 K. Heat that the spins carry is left out, and so is their scattering of phonons. That scattering would lower the lattice's part, above all where the spins are disordered. In our test at 300 K, MnF₂, MnO and MnTe, and NiO and Fe₂O₃ with a U, came out at 0.7 to 1.4 times their measured conductivities, but Cr₂O₃ at 3.4 times.", "The strongest bonds set the cubic forces' share, which says little of a loosely held atom.", "The carriers' medians are weighted by the heat that each mode carries, and that of the free path needn't be the product of the other two. These medians follow whichever modes still carry the heat, so more scattering can raise them.", "Branches are counted from the lowest at each wavevector.", "The phonons' mesh has 126 wavevectors, and a listed mode's share of the heat is that of all its equivalent wavevectors together. The modes nearest Γ also stand for the longer waves that the mesh misses, so their shares, and those of the lowest frequencies, depend on the mesh. The four-phonon rates are sampled at random, so the lifetime and share of a mode that is scattered mostly that way can be far off.", "Tunnelling between branches is in the conductivity, and is left out of the shares of the heat and of the medians.", "An element's sites are numbered in the order in which the structure lists them.", "The heat capacity and the diffusivity too are the vibrations' alone.", "Wavevectors q are in the reciprocal axes of the conventional cell.", "The remaining notes are on the crystal's structure and ground state.", "The gap in r²SCAN is typically 20 to 30% too narrow, by our tests.", "r²SCAN can choose the wrong magnetic order, or give one to a crystal that really has none."], "caution": "Some of these results are doubtful; see the notes after them.", "structure": {"cell": {"a": 13.598, "b": 4.638, "c": 13.734, "beta": 91.19}, "sites": [["Gd", "8f", 0.0591, 0.0208, 0.3705], ["Gd", "8f", 0.2202, 0.0181, 0.13], ["B", "8f", 0.0931, 0.4767, 0.214], ["B", "8f", 0.0955, 0.454, 0.5247], ["O", "4e", 0, 0.3467, 0.25], ["O", "8f", 0.0796, 0.1648, 0.535], ["O", "8f", 0.0877, 0.3686, 0.1057], ["O", "8f", 0.0989, 0.2206, 0.7246], ["O", "8f", 0.1144, 0.4402, 0.9343], ["O", "8f", 0.1742, 0.3153, 0.257], ["F", "8f", 0.2305, 0.0247, 0.4232]], "relaxed_in": "r²SCAN", "starting_structure": "a calculated one from the Materials Project"}, "values": {"conductivity_W_per_m_K": 1.3, "conductivity_by_axis_W_per_m_K": null, "principal_conductivities_W_per_m_K": null, "isotopically_pure_conductivity_W_per_m_K": 1.3, "conductivity_in_100_nm_grains_W_per_m_K": 1.3, "frequency_below_which_heat_is_carried_in_100_nm_grains_cm-1": {"50%": 63, "90%": 569}, "percent_of_heat_by_the_lowest_three_branches_in_100_nm_grains": 50, "lattice_thermal_diffusivity_mm2_per_s": 0.38, "isochoric_heat_capacity_MJ_per_m3_K": 3.47, "heat_carriers": {"median_free_path_nm": 5.3, "median_speed_km_per_s": 2.4, "median_lifetime_ps": 2.2, "percent_of_heat_capacity_that_carries_half_the_heat": 0.5}, "frequency_below_which_heat_is_carried_cm-1": {"50%": 57, "90%": 471}, "percent_of_heat_by_frequency_cm-1": {"0 to 100": 69, "100 to 200": 9, "200 to 300": 5, "300 to 400": 4, "400 to 500": 3, "500 to 600": 1, "600 to 700": 2, "700 to 800": 2, "over 800": 5}, "percent_of_heat_by_branch": {"1": 21, "2": 20, "3": 13, "4": 4, "5": 4, "6": 2, "7 to 126": 35}, "modes_that_carry_the_most_heat": [{"branch": 3, "at": "q = (1/3, 0, 0)", "equivalent_wavevectors": 2, "frequency_cm-1": 50, "speed_km_per_s": 5.8, "lifetime_ps": 6.7, "percent_of_heat": 8.8}, {"branch": 1, "at": "q = (1/3, 0, 0)", "equivalent_wavevectors": 2, "frequency_cm-1": 24, "speed_km_per_s": 3.1, "lifetime_ps": 13, "percent_of_heat": 4.9}, {"branch": 1, "at": "q = (0, 0, 1/3)", "equivalent_wavevectors": 2, "frequency_cm-1": 25, "speed_km_per_s": 3.1, "lifetime_ps": 12, "percent_of_heat": 4.8}, {"branch": 2, "at": "q = (1/3, 0, 0)", "equivalent_wavevectors": 2, "frequency_cm-1": 26, "speed_km_per_s": 3.1, "lifetime_ps": 8.1, "percent_of_heat": 3.1}, {"branch": 2, "at": "q = (0, 1/7, 1/3)", "equivalent_wavevectors": 4, "frequency_cm-1": 42, "speed_km_per_s": 2.9, "lifetime_ps": 4.1, "percent_of_heat": 2.8}, {"branch": 2, "at": "q = (0, 1/7, 0)", "equivalent_wavevectors": 2, "frequency_cm-1": 34, "speed_km_per_s": 3.1, "lifetime_ps": 5.5, "percent_of_heat": 2.8}, {"branch": 2, "at": "q = (1/3, 1/7, 0)", "equivalent_wavevectors": 4, "frequency_cm-1": 45, "speed_km_per_s": 3.0, "lifetime_ps": 3.8, "percent_of_heat": 2.8}, {"branch": 1, "at": "q = (0, 1/7, 1/3)", "equivalent_wavevectors": 4, "frequency_cm-1": 40, "speed_km_per_s": 2.9, "lifetime_ps": 2.9, "percent_of_heat": 2.0}], "heat_capacity_weighted_anharmonic_linewidth_percent_of_frequency": 5.8, "cubic_forces_at_classical_thermal_displacements_percent_of_harmonic": 17, "four_phonon_percent_of_heat_carrying_phonons_scattering": 16, "tunnelling_percent_of_conductivity": 52}, "ground_state": {"method": "r²SCAN", "program": "dft", "energy_above_hull_meV_per_atom": 16, "magnetic_order": "antiferromagnetic", "kind_of_order_is_decided_in_this_method": false}, "notes_on_the_results": {"notes": ["The direction of the lowest principal value lies along b.", "The values by direction aren't settled, since the mesh of phonons is too coarse for them.", "The conductivity would be 10% higher without four-phonon scattering, and unchanged in the relaxation-time approximation.", "Our own correction for the longest sound waves, which phono3py's mesh samples poorly, gives 8% of the conductivity.", "The grains' walls are taken to scatter every phonon. The conductivity in grains includes 0.69 W/(m K) of tunnelling, which was calculated again with the walls' scattering added to the modes' widths.", "Tunnelling isn't calculated again for the mean values without four-phonon scattering and with one isotope of each element, but is held at 0.69 W/(m K).", "By the fitted force constants, the lowest optical mode at Γ is 61 cm⁻¹, moving the atoms mostly along a, with 89% of its kinetic energy on Gd (62% on Gd1 and 27% on Gd2); and the lowest mode of the waves that double the cell, at q = (0, 0, 1/2), is 35 cm⁻¹, with 71% of its kinetic energy on Gd (40% on Gd2 and 31% on Gd1) and 21% on O. Under 40 cm⁻¹ the fit can be off by tens of cm⁻¹, and can hide a weak instability. A mode can be low because its atoms are heavy, so these shares needn't show which atom is held most loosely.", "At 600 K its phonons are strongly damped. Heat then also shifts their frequencies, which is left out, and can change the value by a third or more.", "A separate calculation of its harmonic spectrum, by frozen waves, found no imaginary mode at its own wavevectors.", "The remaining notes are on the crystal's structure and ground state.", "The magnetic order is undecided, since the lowest states are too close to rank with confidence.", "The gap depends on the order: in r²SCAN and on the same k-points, another state, with a net moment of 7.0 μB per formula unit, has a gap that is 0.06 eV narrower."]}, "run_times": {"this_property": ["Drawing of randomly displaced supercells: 7 s on 4 vCPUs (AMD EPYC).", "r²SCAN single point, 74 runs (spin-polarised): from 16 s (126 atoms, 2 k-points) to 5.7 min (210 atoms, 6 k-points) on 16 vCPUs, summing to 81 min.", "PBEsol single point, 2 runs (42 atoms, spin-polarised): 42 s (24 k-points) and 95 s (96 k-points) on 16 vCPUs (Intel Xeon).", "PBEsol relaxation (42 atoms, 24 k-points, spin-polarised, 8 steps): 71 s on 16 vCPUs (Intel Xeon).", "PBEsol single point with band energies, 2 runs (42 atoms, 96 k-points, spin-polarised): 2.3 min (bands at 76 k-points) and 3.0 min (bands at 49 k-points) on 16 vCPUs (Intel Xeon).", "PBEsol DFPT permittivity and Born charges with their ground state (42 atoms, 24 k-points, further k-points of its own for the field's response, spin-polarised): 59 s on 16 vCPUs (AMD EPYC).", "phono3py and FourPhonon, phonon Boltzmann transport with three-phonon scattering and randomly sampled four-phonon processes, after a fit of force constants to given forces (42 atoms, 126 three-phonon q-points): 19 min on 16 vCPUs (Intel Xeon).", "Together these used 29 vCPU-hours."]}}